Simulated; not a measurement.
{"series": "Permittivity and gap: rutile TiO₂ with n times 4 Ta for Ti and 1 Ti vacancy, in the lowest arrangement found, stress-free", "what_changes": "the share", "about": "These values are gathered from the members' own records, and the series may have further members that aren't given here. A pair of members is compared in the methods that have both. The methods disagree on it if two put it in opposite orders, each by more than any stated margin, and it's otherwise too close to tell if one is within that margin. Signs are counted likewise. A percentage is null where the mean size is within the margin. Agreement between methods doesn't show that they're right.", "quantities": [{"quantity": "1000 over the mean static permittivity", "methods_and_checks": [{"for": ["n = 0"], "about": "DFT in VASP at 0 K, in small ordered cells, from structures that the learned potential PET-MAD proposed. Each functional has its own relaxations. A ferroelectric cell's permittivity is that of one frozen domain. So a dopant or strain that makes it more polar can lower it here, and yet raise it at room temperature, by bringing the Curie point nearer. No such permittivity has a check against measurements. Of the checks against measurements that bear on such cells, r²SCAN+rVV10 passed 1 and missed 2, as the members' records say. Undoped rutile TiO₂ is much too soft here. Its permittivity in r²SCAN+rVV10 is about 270 along a and 440 along c, against a measured 90 and 167 at room temperature, and 115 and 251 at 4 K (Samara and Peercy). So it probably turns polar too readily with strain or dopants. In PBEsol even the stress-free crystal distorts, by its vibration at (½, ½, ¼), which the real one doesn't."}, {"for": ["n = 1 in 16 formula units, Ti₁₁Ta₄O₃₂", "n = 1 in 12 formula units, Ti₇Ta₄O₂₄"], "about": "DFT in VASP at 0 K, in small ordered cells, from structures that the learned potential PET-MAD proposed. Each functional has its own relaxations. A ferroelectric cell's permittivity is that of one frozen domain. So a dopant or strain that makes it more polar can lower it here, and yet raise it at room temperature, by bringing the Curie point nearer. No such permittivity has a check against measurements. Of the checks against measurements that bear on such cells, r²SCAN+rVV10 passed 1 and missed 3, as the members' records say. It missed the check of changes with doping and alloying. A doped cell is one arrangement in one shape of cell, either of which can decide the sign of a change. Undoped rutile TiO₂ is much too soft here. Its permittivity in r²SCAN+rVV10 is about 270 along a and 440 along c, against a measured 90 and 167 at room temperature, and 115 and 251 at 4 K (Samara and Peercy). So it probably turns polar too readily with strain or dopants. In PBEsol even the stress-free crystal distorts, by its vibration at (½, ½, ¼), which the real one doesn't."}], "members": [{"member": "n = 0", "note": "Its own record lists a doubt.", "PBEsol": 2.1, "LDA": 4.1}, {"member": "n = 1 in 16 formula units, Ti₁₁Ta₄O₃₂", "note": "As the cell repeats, its added Ta atoms form an endless network of sites under 4.7 Å apart. By formal charges, its ions' shifts give a polarisation in µC/cm² of 0 in r²SCAN+rVV10, 4.9 in PBEsol and 0 in the LDA. Its own record lists a doubt.", "PBEsol": 5.2, "LDA": 5.4}, {"member": "n = 1 in 12 formula units, Ti₇Ta₄O₂₄", "note": "As the cell repeats, its added Ta atoms form endless sheets of sites under 4.7 Å apart. By formal charges, its ions' shifts give a polarisation in µC/cm² of 0.4 in r²SCAN+rVV10, 4.3 in PBEsol and 0 in the LDA. Its own record lists a doubt.", "PBEsol": 2.7, "LDA": 4.2}], "agreement": {"margin": 0.3, "all methods": {"on_each_member's_sign": {"agree": 3, "disagree": 0}, "on_each_pair's_order": {"agree": 0, "disagree": 2, "too_close_to_tell": 1}}}}, {"quantity": "the permittivity between fields of ±1 MV/cm along the most polarisable axis", "methods_and_checks": [{"for": ["n = 0"], "about": "DFT in VASP at 0 K, in small ordered cells, from structures that the learned potential PET-MAD proposed. Each functional has its own relaxations. Of the checks against measurements that bear on such cells, r²SCAN+rVV10 passed none and missed 1, as the members' records say."}, {"for": ["n = 1 in 16 formula units, Ti₁₁Ta₄O₃₂", "n = 1 in 12 formula units, Ti₇Ta₄O₂₄"], "about": "DFT in VASP at 0 K, in small ordered cells, from structures that the learned potential PET-MAD proposed. Each functional has its own relaxations. Of the checks against measurements that bear on such cells, r²SCAN+rVV10 passed none and missed 1, as the members' records say. A doped cell is one arrangement in one shape of cell, either of which can decide the sign of a change."}], "members": [{"member": "n = 0", "note": "Its own record lists a doubt.", "PBEsol": 415.0, "LDA": 272.0}, {"member": "n = 1 in 16 formula units, Ti₁₁Ta₄O₃₂", "note": "As the cell repeats, its added Ta atoms form an endless network of sites under 4.7 Å apart. Its own record lists a doubt.", "PBEsol": 209.0, "LDA": 144.0}, {"member": "n = 1 in 12 formula units, Ti₇Ta₄O₂₄", "note": "As the cell repeats, its added Ta atoms form endless sheets of sites under 4.7 Å apart. The field switches it in PBEsol. Its own record lists a doubt.", "PBEsol": 199.0, "LDA": 143.0}], "agreement": {"margin": 8.2, "all methods": {"on_each_member's_sign": {"agree": 3, "disagree": 0}, "on_each_pair's_order": {"agree": 2, "disagree": 0, "too_close_to_tell": 1}}}}, {"quantity": "the gap, in eV", "methods_and_checks": [{"for": ["n = 0"], "about": "DFT in VASP at 0 K, in small ordered cells, from structures that the learned potential PET-MAD proposed. Each functional has its own relaxations, but for the hybrids and any G₀W₀, which are on the r²SCAN+rVV10 structures. Of the checks against measurements that bear on such cells, HSE06 passed 1 and missed none, as the members' records say."}, {"for": ["n = 1 in 16 formula units, Ti₁₁Ta₄O₃₂", "n = 1 in 12 formula units, Ti₇Ta₄O₂₄"], "about": "DFT in VASP at 0 K, in small ordered cells, from structures that the learned potential PET-MAD proposed. Each functional has its own relaxations, but for the hybrids and any G₀W₀, which are on the r²SCAN+rVV10 structures. Of the checks against measurements that bear on such cells, HSE06 passed 1 and missed none, as the members' records say. A doped cell is one arrangement in one shape of cell, either of which can decide the sign of a change."}], "members": [{"member": "n = 0", "note": "Its own record lists a doubt.", "PBEsol": 1.87, "LDA": 1.84, "HSE06": 3.4, "dielectric-dependent hybrid": 3.0, "G₀W₀": 3.56}, {"member": "n = 1 in 16 formula units, Ti₁₁Ta₄O₃₂", "note": "As the cell repeats, its added Ta atoms form an endless network of sites under 4.7 Å apart. Its own record lists a doubt.", "PBEsol": 1.86, "LDA": 1.83, "HSE06": 3.38, "dielectric-dependent hybrid": 3.15}, {"member": "n = 1 in 12 formula units, Ti₇Ta₄O₂₄", "note": "As the cell repeats, its added Ta atoms form endless sheets of sites under 4.7 Å apart. Its own record lists a doubt.", "PBEsol": 1.94, "LDA": 1.89, "HSE06": 3.47, "dielectric-dependent hybrid": 3.28}], "agreement": {"margin": 0.02, "all methods": {"on_each_member's_sign": {"agree": 3, "disagree": 0}, "on_each_pair's_order": {"agree": 2, "disagree": 0, "too_close_to_tell": 1}}}}]}